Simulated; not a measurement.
{"formula": "Sc3Pd2Al3Si", "space_group": "P-62m", "property": "orbital make-up of the electronic states", "method": {"name": "r²SCAN, with Löwdin's projections of the states", "program": "our DFT code", "known_error": "In our tests on 61 crystals, our DFT code and VASP agreed within 0.05 eV on a centre and 1 point on a share nine times in ten, but another choice of orbitals often changes a share by 10 to 60% of itself, and typically moves a centre by 0.1 eV, or by 0.3 for an early metal's d and 0.7 for a metal's p."}, "notes": ["Our DFT code projects the states on free atoms' orbitals, made orthogonal by Löwdin's method, and our own script averages over energy, so counts and shares are approximate.", "A shell's centre is the mean energy of the middle 80% of its filled states, over all its element's atoms, and its marks are the means around their 10% and 90% points. Its count includes its share of the bonds, so a formally empty shell has one too.", "Energies are from the Fermi level, and states are counted down to −12 eV, or −17 for Sc 3d, Al 3p and Si 3p. A shell may have gaps between its marks, so its centre is a mean and needn't be a level. Weight in a distant band can pull a mark far out, and the centre too.", "Densities of states are of both spins, and are converged to about 5%, except beside narrow peaks and in dips. Those at the Fermi level are averaged over about 0.1 eV, so beside a steep edge they take in its tail.", "The rest of the states lies in shells that aren't named, such as most elements' outer s, or in no orbital, as between the atoms. Most metals' empty p shells aren't projected on, so their neighbours' counts and shares take in part of that weight.", "The d shell of Sc is wide enough to take in part of the neighbours' states, so its weight in the filled states and at the Fermi level can be too high."], "values": {"filled_shells": {"Sc 3d": {"electrons_per_atom": 1.8, "centre_eV": -2.35, "lower_mark_eV": -5.3, "upper_mark_eV": -0.4}, "Pd 4d": {"electrons_per_atom": 9.3, "centre_eV": -3.93, "lower_mark_eV": -4.7, "upper_mark_eV": -2.7}, "Al 3p": {"electrons_per_atom": 2.3, "centre_eV": -3.4, "lower_mark_eV": -7.9, "upper_mark_eV": -0.8}, "Si 3p": {"electrons_per_atom": 3.1, "centre_eV": -4.2, "lower_mark_eV": -7.4, "upper_mark_eV": -1.5}}, "states_at_the_fermi_level_per_eV_per_atom": 0.33, "mean_states_per_eV_per_atom_in_ranges_from_the_fermi_level": {"−1.5 to 0 eV": 0.42, "−0.3 to 0 eV": 0.31, "0 to 0.3 eV": 0.54, "0 to 1.5 eV": 0.75}, "shares_at_the_fermi_level_percent": {"Sc 3d": 52, "Al 3p": 21, "Pd 4d": 7, "Si 3p": 3, "the rest": 17}, "states_at_the_fermi_level_per_eV_per_atom_of_its_element": {"Sc 3d": 0.51, "Pd 4d": 0.097, "Al 3p": 0.21, "Si 3p": 0.081}}, "structure": {"cell": {"a": 7.105, "c": 3.606}, "sites": [["Sc", "3f", 0.3954, 0, 0], ["Pd", "2d", "1/3", "2/3", 0.5], ["Al", "3g", 0.7378, 0, 0.5], ["Si", "1a", 0, 0, 0]], "relaxed_in": "r²SCAN", "starting_structure": "a calculated one from the Open Quantum Materials Database"}, "ground_state": {"method": "r²SCAN", "program": "our DFT code", "energy_above_hull_meV_per_atom": 112, "magnetic_order": "none"}, "notes_on_the_results": {"notes": ["Within 1.5 eV of the Fermi level the density of states, per eV and atom and averaged over about 0.1 eV, is highest (1.21) at +1.05 eV. Within 1.5 eV of the Fermi level it is lowest (0.31) at −0.05 eV."]}, "run_times": {"this_property": ["Our DFT code, r²SCAN single point with density of states (9 atoms, 360 k-points, 2,178-point k-mesh for the density of states): 35 s on 16 vCPUs (Intel Xeon)."]}}